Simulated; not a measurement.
{"defect": "interstitial N", "stack": "orthorhombic Hf₀.₅Zr₀.₅O₂ between TiN(111) electrodes with 5.6 more O per nm²", "series": ["Interstitial N, in a stack of orthorhombic Hf₀.₅Zr₀.₅O₂ between TiN(111) electrodes with 5.6 more O per nm², by its depth", "Interstitials at interface 1, in a stack of orthorhombic Hf₀.₅Zr₀.₅O₂ between TiN(111) electrodes with 5.6 more O per nm², by the element", "Interstitial N at the interface, for orthorhombic Hf₀.₅Zr₀.₅O₂ between electrodes, by the electrode"], "model": "The clean cell has 374 atoms and an area of 160 Å², with sides of 15.2 and 10.5 Å. It repeats the electrode and the oxide with no vacuum, so it's a shorted capacitor with two interfaces, whose outer planes of metal are 18.1 Å apart. The electrode is 7 atomic planes of rock-salt TiN(111), ending in Ti. It's strained by +1.6% and +1.3% in the plane, to fit the oxide, which has r²SCAN's lattice. The oxide has 9 O atoms beyond its formula for each interface. Its interior is polarised across the layers, from interface 2 towards interface 1, and its planes of Hf and Zr alternate. From interface 1 to 2, its planes of 12 cations have 20, 24, 25, 24, 24, 24 and 21 O atoms before, between and after them. The oxide's first layer at interface 1 is polarised the other way, which makes a head-to-head wall about 5 Å in, with an extra O atom. The learned potential PET-MAD annealed its faces from 2200 K, with springs that kept the electrode whole and the layers from mixing. r²SCAN took the lowest of 3 such stacks, tried 14 local disturbances on it (none of the last round lowered it by over 0.06 eV), and relaxed its atoms and period. It is one model, and a real interface has many structures. The Zr atoms at the head-to-head wall can trap electrons, which then count in the charge state of a defect beside them.", "method": "Plane-wave PAW DFT, with waves that fade out about a cutoff of 510 eV and end at 561, a shifted 2×2×1 k-mesh and 0.2 eV of Gaussian smearing, extrapolated to none. The meta-GGA r²SCAN relaxed all the atoms. The screened hybrid HSE06, the meta-GGA LAK and the GGA PBEsol are single points on its structures. Each functional's last run had a search for lower electronic states, and a free spin unless a note says otherwise. A hybrid gives the oxide the widest gap of these, and is the least suited to the metal. The learned potential PET-MAD tried it in 14 voids of this region, and relaxed 26 more starts around the best. r²SCAN relaxed 2 of the resulting forms. Before r²SCAN's lowest form was chosen, another learned potential relaxed 64 distortions of the best so far, which gave no new form to try. The lattice is the clean stack's. Every formation energy includes r²SCAN's step to a 4×4×1 mesh, which is −0.01 eV. The oxide's band edges are its bulk's in the same functional, lined up by the potential at its inner atoms. The cell is neutral, so any charge on the defect comes from the electrodes, whose Fermi level sets it. Every value is for this cell's 6.3 × 10¹³ defects per cm², with no correction to a lone defect. Inside the oxide that density favours smaller charges, lowers a positive defect's levels and raises a negative one's. No value has vibrations or temperature.", "known_errors": "Against 10 measured barriers for electrons, in stacks with stoichiometric interfaces, HSE06 was 1.34 eV off on average (42% of their size), mostly too low. That failed our check, as it did no better between like cases than predicting no change. Against 8 measured barriers for electrons, in stacks with oxidised interfaces, HSE06 was 0.80 eV off on average (25% of their size), mostly too low. That failed our check, as it did no better between like cases than predicting no change. A defect's shift of the barrier had the measured sign in 9 of 9 cases in HSE06, as a median over sites, though 7 of those medians were under 0.1 eV. No formation energy or size of a shift was checked. Where this model's barriers differ from a real gate's, a defect inside the oxide can take another charge there, and its energy differs by about its charge times that. In r²SCAN, doubling the cell's area (at one k-point) lowered the formation energies of charged defects inside the oxide by 0.07 to 0.21 eV in HfO₂ (four cases, averaging 3.5% of their mean size) and by 0.4 to 0.5 eV in SiO₂ (three, 23%). It moved two in amorphous Al₂O₃ by −0.1 and +0.7 eV, the second of which had rebuilt the small cell's glass, and two at an interface by up to 0.06 eV. A harder search, from other random starts, agreed within 0.02 eV in 22 of 23 sampled cases, and lowered one O vacancy in a glass by 1.4 eV (23%). Both used only PET-MAD. Further starts from another learned potential lowered 5 of 50 cases by over 0.1 eV, by a median of 0.4 eV (19%) and up to 4.8, and the method says whether this case had those. No search annealed, so a lower form can still be missed, above all in a glass.", "notes": ["In LAK, r²SCAN and PBEsol the oxide's inner atoms hold a little charge at the Fermi level, in the tails of the electrode's states or in states of their own.", "The clean oxide has filled states of its own in its gap, 1.1 eV under the Fermi level in r²SCAN.", "With a free spin HSE06 makes a false magnet of this electrode (0.19 μB on its average atom), so its values here have no spin."], "conventions": "A formation energy exchanges atoms with N₂ molecules. Edges and peaks count from the Fermi level, and the near atoms' places from the defect, with z rising through the oxide from interface 1 to 2. The barrier runs from the Fermi level to the oxide's conduction edge. The bands' shift fades towards a far electrode because the two are shorted. The barrier's shift follows that of the bands back to the nearer interface, and a positive one raises the electrode's effective work function. A peak is one in the density of Kohn–Sham states on the oxide's atoms near the defect, between −5 and +2.8 eV, and isn't a charge transition level. An orbital of both spins that lay wholly on those atoms would count as two states.", "formation_energy_eV": {"HSE06": -2.9, "LAK": -2.91, "r²SCAN": -2.99, "PBEsol": -2.69}, "electron_barrier_of_the_clean_interface_eV": {"HSE06": 0.32, "LAK": 0.12, "r²SCAN": 0.15, "PBEsol": 0.09}, "shift_of_that_barrier_eV": {"HSE06": 0.12, "LAK": 0.09, "r²SCAN": 0.09, "PBEsol": 0.08}, "agreement_of_the_functionals": {"formation_energy": "the same sign in all, with a spread of 0.30 eV, or 10% of its mean size", "shift_of_the_barrier": "the same sign in all, with a spread of 0.04 eV, or 42% of its mean size"}, "relaxed_structure": {"r²SCAN": {"bonds_angstrom": {"N375": {"Ti127": 2.07, "Hf159": 2.09, "Ti131": 2.24, "Hf157": 2.26, "Ti128": 2.26}}, "new_bonds_between_host_atoms_angstrom": {"O146–Hf160": 2.13, "O146–Zr193": 2.27, "O146–Zr196": 2.37, "O183–Zr189": 2.36, "O183–Hf229": 2.35}, "broken_bonds_angstrom": {"Ti127–O146": 4.48, "Ti128–O146": 5.81, "Ti131–O146": 4.36, "O146–Hf159": 3.97, "Hf160–O183": 4.41}, "largest_move_of_a_host_atom_angstrom": {"within 5 Å": 3.53, "beyond": 0.17}, "near_atoms_angstrom": {"N375": [0.0, 0.0, 0.0], "Ti127": [-1.34, -0.65, -1.44], "Hf159": [1.33, 0.91, 1.33], "Ti131": [1.59, -0.75, -1.38], "Hf157": [-1.13, -1.29, 1.47], "Ti128": [0.1, 1.8, -1.37], "O182": [0.0, 0.12, 2.78], "O361": [-1.4, -2.42, -0.24], "O145": [-2.96, 0.23, -0.23], "N106": [0.13, -1.64, -2.53], "O360": [3.06, -0.01, -0.01], "N107": [-1.38, 1.05, -2.58], "N111": [1.65, 0.98, -2.49], "O359": [-1.4, 2.87, -0.25], "O357": [1.85, 2.63, 0.0], "O148": [1.84, -2.66, -0.01], "O175": [2.2, -0.69, 2.44]}}}, "other_minima_without_the_electronic_search": {"r²SCAN": [{"eV_higher": 0.16, "bonded_to": "three Ti and two Hf"}]}, "electrons": {"HSE06": {"oxide_edges_nearest_the_defect_in_the_clean_stack_eV": {"valence": -5.24, "conduction": 0.32}, "those_edges_as_the_layer_of_defects_shifts_them_eV": {"valence": -5.17, "conduction": 0.4}, "peaks_that_it_adds_in_that_gap": "none found", "bader_electrons_gained_by_the_electrode": -0.4, "bader_charges": {"N375": -1.87, "Ti127": 1.82, "Hf159": 2.64, "Ti131": 1.79, "Hf157": 2.68, "Ti128": 1.75}, "their_changes_from_the_clean_stack": {"Ti127": 0.01, "Hf159": -0.08, "Ti131": 0.01, "Hf157": 0.11, "Ti128": 0.0}, "shift_of_the_oxide's_bands_eV_by_distance_from_that_interface": {"4 Å": 0.07, "7 Å": 0.09, "9 Å": 0.07, "12 Å": 0.06, "15 Å": 0.03}}, "LAK": {"oxide_edges_nearest_the_defect_in_the_clean_stack_eV": {"valence": -4.46, "conduction": 0.12}, "those_edges_as_the_layer_of_defects_shifts_them_eV": {"valence": -4.4, "conduction": 0.18}, "peaks_that_it_adds_in_that_gap": "none found", "bader_electrons_gained_by_the_electrode": -0.41, "bader_charges": {"N375": -1.9, "Ti127": 1.84, "Hf159": 2.66, "Ti131": 1.81, "Hf157": 2.69, "Ti128": 1.77}, "their_changes_from_the_clean_stack": {"Ti127": 0.02, "Hf159": -0.07, "Ti131": 0.01, "Hf157": 0.11, "Ti128": 0.01}, "spin_on_the_near_atoms_muB": 0.0, "shift_of_the_oxide's_bands_eV_by_distance_from_that_interface": {"4 Å": 0.06, "7 Å": 0.07, "9 Å": 0.06, "12 Å": 0.05, "15 Å": 0.03}}, "r²SCAN": {"oxide_edges_nearest_the_defect_in_the_clean_stack_eV": {"valence": -4.3, "conduction": 0.15}, "those_edges_as_the_layer_of_defects_shifts_them_eV": {"valence": -4.25, "conduction": 0.2}, "peaks_that_it_adds_in_that_gap": "none found", "bader_electrons_gained_by_the_electrode": -0.38, "bader_charges": {"N375": -1.83, "Ti127": 1.78, "Hf159": 2.6, "Ti131": 1.75, "Hf157": 2.64, "Ti128": 1.72}, "their_changes_from_the_clean_stack": {"Ti127": 0.01, "Hf159": -0.08, "Ti131": 0.01, "Hf157": 0.11, "Ti128": 0.0}, "spin_on_the_near_atoms_muB": 0.0, "shift_of_the_oxide's_bands_eV_by_distance_from_that_interface": {"4 Å": 0.06, "7 Å": 0.07, "9 Å": 0.06, "12 Å": 0.05, "15 Å": 0.03}}, "PBEsol": {"oxide_edges_nearest_the_defect_in_the_clean_stack_eV": {"valence": -3.78, "conduction": 0.09}, "those_edges_as_the_layer_of_defects_shifts_them_eV": {"valence": -3.74, "conduction": 0.14}, "peaks_that_it_adds_in_that_gap": "none found", "bader_electrons_gained_by_the_electrode": -0.34, "bader_charges": {"N375": -1.73, "Ti127": 1.69, "Hf159": 2.48, "Ti131": 1.66, "Hf157": 2.52, "Ti128": 1.63}, "their_changes_from_the_clean_stack": {"Ti127": 0.01, "Hf159": -0.08, "Ti131": 0.01, "Hf157": 0.11, "Ti128": 0.0}, "spin_on_the_near_atoms_muB": 0.0, "shift_of_the_oxide's_bands_eV_by_distance_from_that_interface": {"4 Å": 0.04, "7 Å": 0.06, "9 Å": 0.05, "12 Å": 0.04, "15 Å": 0.02}}}, "run_times": ["survey of an interstitial's places with the learned potential PET-MAD (375 atoms): 270 s on 16 vCPUs (Intel Xeon).", "search of the defect's forms with the learned potential PET-MAD (375 atoms): 3,378 s on 16 vCPUs (AMD EPYC).", "relaxation with r²SCAN, 3 runs (374 to 375 atoms): 123 to 583 s each on 32 vCPUs (AMD EPYC, Intel Xeon).", "single point with r²SCAN, 4 runs (374 to 375 atoms): 585 to 1,016 s each on 32 vCPUs (AMD EPYC, Intel Xeon).", "relaxations with a learned potential, and not DFT (375 atoms): 13 s on one shared H100.", "single point with HSE06, 3 runs (374 to 375 atoms): 132 to 2,319 s each on one H200.", "single point with LAK, 2 runs (374 to 375 atoms): 1,137 to 1,383 s each on 32 vCPUs (AMD EPYC, Intel Xeon).", "single point with PBEsol, 2 runs (374 to 375 atoms): 508 to 1,323 s each on 32 vCPUs (AMD EPYC, Intel Xeon)."]}